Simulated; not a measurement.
{"formula": "TbO(OH)", "space_group": "P2_1/m", "property": "phonon spectrum", "method": {"name": "harmonic phonons by finite displacements in r²SCAN", "program": "Our DFT code for the forces and phonopy 4.13 for the interpolation, with our own scripts for the force constants and sums", "known_error": "In our tests of r²SCAN on insulators without moments, the highest optical frequency at Γ, without any longitudinal shift, was typically 1.3% from the measured one (91 crystals) and the entropy at 298 K 1.2% (62), with nine in ten within about 6 and 4%, but one soft polar mode was 30% too low."}, "notes": ["The force constants are from frozen waves at 10 distinct wavevectors, on a superlattice that is at least 11 Å across. One further wave was calculated apart, and the interpolation doesn't use it.", "The LO–TO splitting is from Born charges and ε∞ found by perturbation theory in our DFT code with r²SCAN.", "The optical frequencies at Γ are without the shift of the longitudinal modes.", "The sums over the modes are given whether or not the crystal survives to each temperature, and leave out anharmonicity and thermal expansion.", "The sums also lack the part of the 4f electrons that are held in the core.", "An instability between the calculated wavevectors could be missed, as could a weak one to a uniform strain.", "The Debye temperature is that of a Debye spectrum with the same mean frequency, and can lie far from the usual one, which rests on the sound waves.", "Wavevectors q are in the reciprocal axes of the conventional cell.", "Our tests of these vibrations against measurement had no crystal with a partly filled 4f shell in the core.", "The remaining notes are on the crystal's structure and ground state.", "Tb is calculated as trivalent, with its 4f electrons held in the core, so their moment and levels are left out. Its PAW file is pslibrary's, regenerated with an added f projector that was set by agreement with VASP.", "Tb's filled 4f level can really lie above the anions' bands, and narrow the gap greatly.", "The gap in r²SCAN is usually too narrow, unless a real 4f level lies inside it."], "caution": "Some of these results are doubtful; see the notes after them.", "structure": {"cell": {"a": 4.314, "b": 3.661, "c": 6.001, "beta": 108.97}, "sites": [["Tb", "2e", 0.1668, 0.25, 0.3104], ["O", "2e", 0.7345, 0.25, 0.4508], ["O", "2e", 0.7489, 0.25, 0.9382], ["H", "2e", 0.5196, 0.25, 0.9221]], "relaxed_in": "r²SCAN", "starting_structure": "a calculated one from the Materials Project"}, "values": {"has_imaginary_modes": null, "highest_frequency_cm-1": 3813, "optical_frequencies_at_gamma_cm-1": [82, 127, 142, 203, 228, 259, 266, 269, 310, 344, 345, 389, 422, 450, 461, 501, 631, 651, 794, 3795, 3808], "highest_longitudinal_frequency_at_gamma_cm-1": 3813, "frequencies_at_zone_boundary_cm-1": {"q = (0, 0, 1/2)": [55, 57, 62, 117, 128, 131, 162, 228, 257, 274, 328, 328, 345, 348, 399, 425, 454, 503, 540, 633, 707, 794, 3795, 3808], "q = (1/2, 0, 0)": [59, 84, 98, 121, 122, 166, 172, 231, 259, 268, 336, 337, 370, 391, 401, 416, 425, 549, 561, 622, 661, 765, 3796, 3810], "q = (1/2, 0, 1/2)": [84, 88, 92, 105, 109, 173, 184, 228, 292, 300, 320, 361, 369, 379, 406, 414, 421, 541, 546, 623, 687, 766, 3796, 3809], "q = (0, 1/2, 1/2)": [104, 104, 111, 111, 189, 189, 248, 248, 313, 313, 326, 326, 382, 382, 412, 412, 452, 452, 512, 512, 769, 769, 3799, 3799], "q = (0, 1/2, 0)": [110, 110, 121, 121, 177, 177, 236, 236, 299, 299, 309, 309, 395, 395, 416, 416, 455, 455, 527, 527, 767, 767, 3799, 3799], "q = (1/2, 1/2, 1/2)": [121, 121, 138, 138, 201, 201, 226, 226, 317, 317, 328, 328, 344, 344, 378, 378, 465, 465, 584, 584, 763, 763, 3799, 3799], "q = (1/2, 1/2, 0)": [125, 125, 137, 137, 188, 188, 229, 229, 284, 284, 327, 327, 363, 363, 384, 384, 463, 463, 580, 580, 764, 764, 3800, 3800]}, "dispersion_cm-1": {"(ζ, 0, 0)": {"ζ = 0": [0, 0, 0, 82, 127, 142, 203, 228, 259, 267, 269, 316, 344, 389, 422, 450, 461, 501, 553, 631, 653, 794, 3795, 3812], "ζ = 1/8*": [22, 35, 50, 78, 131, 142, 200, 231, 255, 272, 277, 317, 349, 389, 417, 445, 446, 519, 552, 631, 655, 791, 3795, 3812], "ζ = 1/4*": [46, 52, 82, 94, 131, 145, 193, 233, 251, 276, 300, 322, 363, 387, 406, 430, 437, 540, 551, 629, 659, 782, 3795, 3811], "ζ = 3/8*": [57, 71, 93, 118, 126, 155, 181, 232, 253, 273, 325, 332, 377, 381, 401, 424, 426, 547, 557, 625, 661, 771, 3796, 3811], "ζ = 1/2": [59, 84, 98, 121, 122, 166, 172, 231, 259, 268, 336, 337, 370, 391, 401, 416, 425, 549, 561, 622, 661, 765, 3796, 3810]}, "(0, ζ, 0)": {"ζ = 0": [0, 0, 0, 127, 142, 203, 218, 259, 265, 266, 269, 310, 345, 389, 422, 450, 461, 501, 576, 631, 651, 794, 3795, 3808], "ζ = 1/8*": [34, 43, 58, 134, 138, 196, 219, 249, 257, 269, 289, 311, 354, 388, 422, 437, 470, 498, 567, 630, 650, 798, 3795, 3807], "ζ = 1/4*": [65, 78, 107, 121, 161, 182, 224, 238, 254, 281, 306, 314, 375, 388, 417, 419, 481, 486, 551, 582, 689, 801, 3796, 3805], "ζ = 3/8*": [93, 101, 115, 133, 171, 176, 235, 236, 266, 297, 311, 316, 393, 395, 405, 412, 468, 480, 535, 536, 732, 791, 3797, 3802], "ζ = 1/2": [110, 110, 121, 121, 177, 177, 236, 236, 299, 299, 309, 309, 395, 395, 416, 416, 455, 455, 527, 527, 767, 767, 3799, 3799]}, "(0, 0, ζ)": {"ζ = 0": [0, 0, 0, 82, 127, 142, 203, 228, 259, 269, 270, 344, 344, 389, 405, 422, 450, 501, 543, 631, 710, 794, 3795, 3808], "ζ = 1/8*": [18, 21, 40, 79, 127, 139, 200, 228, 263, 267, 273, 344, 344, 385, 404, 422, 451, 501, 543, 631, 710, 794, 3795, 3808], "ζ = 1/4*": [34, 40, 72, 78, 128, 131, 190, 228, 263, 269, 284, 344, 346, 373, 401, 424, 452, 501, 542, 632, 709, 794, 3795, 3808], "ζ = 3/8*": [46, 56, 64, 111, 123, 128, 175, 228, 258, 273, 304, 342, 347, 354, 400, 425, 453, 502, 540, 633, 707, 794, 3795, 3808], "ζ = 1/2": [55, 57, 62, 117, 128, 131, 162, 228, 257, 274, 328, 328, 345, 348, 399, 425, 454, 503, 540, 633, 707, 794, 3795, 3808]}}, "density_of_states": {"bin_width_cm-1": 200, "percent_of_modes": [27, 36, 18, 10, 1, 0, 0, 0, 0, 0, 0, 0, 0, 0, 0, 0, 0, 0, 4, 4]}, "mean_frequency_cm-1": 631, "mean_frequency_by_element_cm-1": {"Tb": 147, "O": 400, "H": 1575}, "debye_temperature_of_the_mean_frequency_K": 1210, "widest_gap_cm-1": 2988, "branch_groups": [{"branches": 22, "range_cm-1": [0, 807], "kinetic_energy_percent": {"O": 54, "Tb": 27, "H": 19}}, {"branches": 2, "range_cm-1": [3795, 3813], "kinetic_energy_percent": {"H": 94}}], "zero_point_energy_meV_per_atom": 117.3, "vibrational_free_energy_meV_per_atom": {"50 K": 117, "100 K": 116, "200 K": 107, "298 K": 91, "600 K": 9, "1000 K": -151}, "vibrational_entropy_J_per_K_mol_atoms": {"50 K": 1.3, "100 K": 4.7, "200 K": 12.2, "298 K": 18.7, "600 K": 32.5, "1000 K": 43.8}, "isochoric_heat_capacity_J_per_K_mol_atoms": {"50 K": 2.8, "100 K": 7.4, "200 K": 14.3, "298 K": 17.8, "600 K": 21.3, "1000 K": 22.5}, "isochoric_specific_heat_at_298_K_J_per_g_K": 0.372, "mean_on_site_force_constant_N_per_m": {"Tb": 260, "O": 270, "H": 284}, "rms_displacement_along_one_axis_at_298_K_Å": null, "rms_displacement_along_one_axis_at_0_K_Å": null, "rms_displacement_by_axis_at_298_K_Å": null}, "ground_state": {"method": "r²SCAN", "program": "our DFT code", "energy_above_hull_meV_per_atom": 0, "magnetic_order_without_4f_moments": "none"}, "notes_on_the_results": {"notes": ["No mode is imaginary at the wavevectors that were calculated. Between them the interpolation dips to 43i cm⁻¹ in a few modes, which is probably its own error. Calculated directly at q = (1/5, 0, 2/5), where it gave 43i, the lowest mode is 60 cm⁻¹. At its other dips, calculated directly, the lowest mode is 50 cm⁻¹ at q = (1/6, 0, −1/3).", "The mode of 55 cm⁻¹ at q = (0, 0, 1/2) is within the calculation's noise of zero, and so might be imaginary.", "The zone's boundary is listed only where a wave doubles the cell. The softest mode there has 59% of its kinetic energy on H and 36% on Tb, and moves the atoms mostly along b. H moves furthest.", "The displacements are unsettled and may be far off, and the sums at 50 to 200 K are less sure than the rest, since they rest on the longest waves, which the interpolation makes too soft.", "The dispersion's lines are in the reciprocal axes of the conventional cell, and run from Γ up to the wave that doubles the primitive cell. A point with * is interpolated, which is least sure for the lowest branches, and can make a real mode imaginary. At ζ = 0 the longitudinal modes have their shift for that direction. Here the interpolation may well make the lowest modes too soft."]}, "run_times": {"this_property": ["Our DFT code, r²SCAN single point, 67 runs: from 8 s (8 atoms, 100 k-points) to 20 s (16 atoms, 64 k-points) on 4 vCPUs (AMD EPYC), summing to 16 min.", "Our DFT code, r²SCAN single point, 40 runs: from 9 s (32 atoms, 32 k-points) to 17 s (48 atoms, 16 k-points) on 16 vCPUs (AMD EPYC), summing to 7.8 min.", "Our DFT code, r²SCAN DFPT permittivity and Born charges with their ground state (8 atoms, 96 k-points, 128-point k-mesh for the field's response in a reduced basis, 384-point k-mesh for the sum of the electric susceptibility): 33 s on 16 vCPUs (AMD EPYC).", "phonopy, phonon spectrum and thermal properties from given force constants (8 atoms): 3 s on 4 vCPUs (AMD EPYC).", "phonopy, phonon density of states from given force constants (8 atoms): 2 s on 4 vCPUs (AMD EPYC).", "phonopy, phonon dispersion from given force constants (8 atoms): 2 s on 4 vCPUs (AMD EPYC).", "Together these used 3.3 vCPU-hours."]}}